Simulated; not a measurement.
{"property": "adsorption energy", "adsorbate": "SiH3(NMe2)", "adsorbate_name": "(dimethylamino)silane", "adsorbate_formula": "C2H9NSi", "surface": "bare RuAl(110)", "series": ["Adsorption of the dimethylaminosilanes on bare RuAl(110), changing the number of amino groups", "Adsorption of the monoaminosilanes on bare RuAl(110), changing the amino group", "Adsorption of SiH3(NMe2) on bare silicides and aluminides, changing the compound"], "definition": "The energy of the slab with one adsorbate, less those of the relaxed clean slab and the free adsorbate, so that a negative one means binding. It has no zero-point, thermal or spin–orbit term.", "method": "Plane-wave PAW DFT, with a dipole correction and Gaussian smearing of 0.2 eV, extrapolated to none. r²SCAN+rVV10 relaxed the slabs at a cutoff of 570 eV with a shifted 2×2 mesh, and their energies are single points with a Γ-centred 3×3 mesh. rev-vdW-DF2 and vdW-DF2 each relaxed the lowest structure and its references again, with no search of its own (so a looser form may be lower in it) and with the slab scaled to its own lattice, at 510 eV (570 for vdW-DF2). The free adsorbate is in a box, at Γ with 0.01 eV of smearing, relaxed from a conformer that the learned potential OrbMol chose. The DFT code's cutoffs are the middle of a smooth edge, and its single points have its search for lower electronic states. The slab's runs have no spin, though r²SCAN+rVV10 would lower the clean one's free energy at this smearing by 0.04 eV by making it magnetic, which is probably an artefact.", "slab": "The slab was cut from the bulk crystal, with 4 atomic layers. The lowest 2 are held at the bulk's places. Its cell has 32 Ru and 32 Al, and one adsorbate on one side, which is 1.00 per nm².", "search": "The learned potential PET-MAD with D3 and another learned potential proposed poses from 240 starts and 48 further moves. DFT took a few steps in 12 trials, and went on to relax 5. The search was for the whole molecule, and didn't look for its reactions, whose products may lie much lower. Starts were put in contact, so a barrier may lie between the gas and a structure here.", "known_errors": "Against 16 measured energies of NH₃ and small organic molecules on Cu, Ag, Au and Pt, r²SCAN+rVV10 failed our check. It missed them by 0.22 eV on average (31% of their mean), always binding too strongly, and changes between like cases by 0.22 eV (42%). The other methods' errors in the energies were 11% in rev-vdW-DF2, 34% in vdW-DF2 and 55% in RPBE (4 cases). None of those adsorbates had Si. Against the RPA on its own structures, on Cu, Ru, Mo and TiN, r²SCAN+rVV10 bound molecules more strongly by 0.42 eV on average (44%, in 38 cases), and atoms and radicals by 0.45 eV (12%, in 17). rev-vdW-DF2 did so by 21% and 13%. In 70 random cases, two searches that were at least as thorough as this one differed by over 0.05 eV in five (by up to 1.2 eV, or about 50%), and in a sixth only one of them found a minimum with the molecule whole. So a lower structure is missed in a few per cent or more. In 25 cases, 1.3 to 2 times the area moved the energy by 0.02 eV on average (1%), and 0.19 at most. On ten metallic faces two more held layers moved CO's and O's energies by 0.06 eV on average (2%), and by 0.13 at most.", "adsorption_energy_eV": {"r²SCAN+rVV10": -1.15, "rev-vdW-DF2": -1.02, "vdW-DF2": -0.62}, "agreement": "The 3 functionals agree on the sign. They span 0.53 eV, or 46% of r²SCAN+rVV10's value.", "lower_product_from_another_start": {"about": "So in r²SCAN+rVV10 the whole adsorbate is at best metastable. The barrier to this wasn't calculated and may be high, and other products may lie lower.", "binding": "It is split into C2H7NSi (bonded to the surface's Al and Ru) and 2 × H (bonded to the surface's Ru). Within the adsorbate 2 Si–H bonds opened.", "energy_from_the_same_zero_eV": {"r²SCAN+rVV10": -4.0, "rev-vdW-DF2": -3.61, "vdW-DF2": -1.98}}, "log10_of_the_desorption_rate_per_s": {"about": "Only an estimate, which takes the binding energy for the barrier. Its prefactor of 1e16 per second is assumed, and could be off by two or three powers of ten. Each 0.1 eV of error in the energy is about another, and r²SCAN+rVV10 mostly binds too strongly, so the true rate is probably higher, and may lie outside the range. A reaction may come first.", "150 °C": {"r²SCAN+rVV10": 2, "range_over_the_functionals": [2, 9]}, "300 °C": {"r²SCAN+rVV10": 6, "range_over_the_functionals": [6, 11]}}, "in_r²SCAN+rVV10": {"geometry": {"about": "A bond here is a distance within 0.4 Å of the sum of two covalent radii, or 0.3 Å with H.", "binding": "Its N is bonded to 1 Ru of the surface.", "bonds_to_the_surface": {"adsorbate N (which had bonds to 2 C and 1 Si) to surface Ru": {"ang": [2.31], "bond_index_ICOBI": [0.28]}}, "height_of_its_lowest_N_over_the_outermost_Al_and_Ru_ang": 2.52, "its_most_changed_bonds_free_and_adsorbed_ang": {"Si–N": [[1.717, 1.792]], "C–N": [[1.45, 1.487], [1.45, 1.487]]}, "angles_free_and_adsorbed_deg": {"at its bonded N": [[112.9, 120.3, 120.3], [106.8, 107.2, 107.4]]}, "largest_move_in_the_slab_but_for_H_ang": {"Ru": 0.21}, "shortest_distance_to_its_periodic_images_ang": 5.62}, "parts_of_the_energy_eV": {"straining_the_slab": 0.14, "straining_the_adsorbate": 0.23, "between_its_periodic_images_without_the_slab": 0.0, "joining_the_two_in_those_shapes": -1.52}, "rVV10's_term_within_the_whole_eV": -0.45, "bader_charges_e": {"net_on_the_adsorbate's_atoms": 0.01, "at_its_closest_bonds_before_and_after": {"adsorbate N (which had bonds to 2 C and 1 Si)": [-1.54, -1.42], "surface Ru": [-1.84, -1.53]}}, "dipole_of_the_free_adsorbate_debye": 1.03, "work_function_clean_and_covered_eV": [4.82, 3.91], "d_band_centre_of_the_clean_site_from_the_fermi_level_eV": {"Ru": -0.92}, "structure": {"about": "In Å, from the slab's nearest atom, with z along the outward normal.", "cell_ang": [[11.907, 0.0, 0.0], [-5.954, 8.42, 0.0], [0.0, 0.0, 27.0]], "adsorbate": ["Si -0.21 -1.55 2.98", "H 0.84 -2.50 2.54", "H -1.57 -1.98 2.61", "H -0.12 -1.39 4.46", "C -0.89 1.00 2.90", "N 0.12 0.08 2.31", "C 1.45 0.50 2.81", "H -0.71 2.02 2.55", "H -0.83 0.99 4.00", "H -1.89 0.70 2.58", "H 1.63 1.54 2.53", "H 1.50 0.42 3.90", "H 2.23 -0.12 2.36"], "nearest_atoms_of_the_slab": ["Ru 0.00 0.00 0.00", "Ru 2.99 0.00 -0.23", "Al 1.48 2.11 -0.25", "Al -1.50 -2.08 -0.24", "Al 1.48 -2.10 -0.24", "Al -1.49 2.11 -0.24", "Ru -3.01 0.02 -0.23", "Ru -0.02 -4.20 -0.23", "Ru -0.01 4.22 -0.22", "Ru -2.99 -4.20 -0.21", "Ru 2.97 -4.20 -0.21"]}}, "as_the_other_functionals_relaxed_it": {"rev-vdW-DF2": {"lattice_longer_by_percent": 0.5, "bond_from_its_N_to_Ru_ang": 2.32}, "vdW-DF2": {"lattice_longer_by_percent": 2.7, "binding": "Its N is near enough to the surface's Ru for a long or partial bond.", "distance_from_its_N_to_Ru_ang": 2.61}}, "orbital_levels_from_the_vacuum_eV": {"about": "An empty level within 1.2 eV of the vacuum is left out.", "r²SCAN+rVV10": {"free_adsorbate": {"highest_filled": -5.36}}}, "runs_below": "They are those on the slab with its adsorbate, and any that ran out of memory. The references' had like inputs, and are left out with their warnings. The first steps were stopped after six on purpose, which the DFT code can call a failure.", "run_times": ["relaxations with a learned potential, and not DFT (77 atoms): 34 s on one shared H100.", "search for poses with the learned potential PET-MAD-S 1.6.0 and D3 (77 atoms): 749 s on 16 vCPUs (AMD EPYC).", "r²SCAN+rVV10 first steps from several poses in the DFT code, 4 runs (77 atoms): 214 to 1,294 s each on 8 vCPUs (AMD EPYC, Intel Xeon).", "r²SCAN+rVV10 relaxation, 5 runs (77 atoms): 83 to 515 s each on 8 vCPUs (AMD EPYC, Intel Xeon).", "r²SCAN+rVV10 single point, 2 runs (77 atoms): 244 to 1,561 s each on 8 vCPUs (AMD EPYC, Intel Xeon).", "rev-vdW-DF2 relaxation, 2 runs (77 atoms): 228 to 289 s each on 8 vCPUs (AMD EPYC, Intel Xeon).", "rev-vdW-DF2 single point, 2 runs (77 atoms): 64 to 95 s each on 8 vCPUs (AMD EPYC, Intel Xeon).", "vdW-DF2 relaxation, 2 runs (77 atoms): 149 to 366 s each on 8 vCPUs (AMD EPYC).", "vdW-DF2 single point, 2 runs (77 atoms): 107 to 256 s each on 8 vCPUs (AMD EPYC, Intel Xeon)."]}